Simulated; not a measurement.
{"formula": "CsVOF3", "space_group": "Pbam", "property": "infrared spectrum", "method": {"name": "r²SCAN+U (U = 1 eV on V), from the harmonic vibrations at Γ and the Born charges, with those charges from Berry phases, and with the electronic permittivity in HSE06", "program": "dft", "known_error": "In our tests of r²SCAN on 200 measured infrared and Raman lines of 41 crystals, half of the frequencies were within 1.6% and nine in ten within 7%, soft ones worst, but no intensity was compared with a measurement; none of those tests was on a magnet."}, "notes": ["In our tests HSE06's electronic permittivity was 5% below the measured one in MnO, and 7 to 25% below PBEsol+U's in four oxides.", "By symmetry, the optical modes are 12Ag + 12B1g + 6B2g + 6B3g, seen in Raman spectra alone; 5B1u + 11B2u + 11B3u, seen in infrared spectra alone; and 6Au, seen in neither.", "Only a few kinds of bond are examined in naming a mode's motion, so it may also stretch others.", "The magnetic order has less symmetry than the atoms, and the modes are averaged over its domains, so any splitting that it causes is left out.", "The lines are at their harmonic, transverse frequencies. Stability away from Γ wasn't calculated. Intensities are areas, averaged over directions and for a mole of the formula as it's written. A relative one has the largest as 100, and is null where symmetry forbids the line. Brackets give the direction of the field that is absorbed. Only the main shares of the kinetic energy are given.", "The remaining notes are on the crystal's structure and ground state.", "In our tests on five chlorides and bromides, the gap in r²SCAN with a U was up to 1.5 eV too narrow. We have tested no fluoride, whose gap may be several eV too narrow.", "r²SCAN+U can choose the wrong magnetic order, or give one to a crystal that really has none.", "A U can give moments to a compound with one d electron that really has none, as it does the metal SrVO₃, and VO₂, whose ions really pair."], "caution": "Some of these results are doubtful; see the notes after them.", "structure": {"cell": {"a": 9.118, "b": 11.584, "c": 3.909}, "sites": [["Cs", "4g", 0.007, 0.1981, 0], ["V", "4h", 0.1777, 0.5317, 0.5], ["O", "4h", 0.165, 0.9703, 0.5], ["F", "4g", 0.1517, 0.5455, 0], ["F", "4h", 0.0451, 0.3999, 0.5], ["F", "4h", 0.2245, 0.6898, 0.5]], "relaxed_in": "r²SCAN+U (U = 1 eV on V)", "starting_structure": "a measured one from the Crystallography Open Database"}, "values": {"infrared_active_lines": 27, "strongest_line_cm-1": 472, "its_intensity_km_per_mol": 419, "total_intensity_km_per_mol": 2020, "highest_polar_longitudinal_frequency_cm-1": 1045, "lines": [{"frequency_cm-1": 42, "symmetry": "Ag", "relative_intensity": null, "raman_active": true, "kinetic_energy": "Cs 70%"}, {"frequency_cm-1": 48, "symmetry": "B3g", "relative_intensity": null, "raman_active": true, "kinetic_energy": "Cs 98%"}, {"frequency_cm-1": 48, "symmetry": "B2u (∥ b)", "relative_intensity": 0, "raman_active": false, "kinetic_energy": "V 33%, F 29%, Cs 25%"}, {"frequency_cm-1": 49, "symmetry": "B2g", "relative_intensity": null, "raman_active": true, "kinetic_energy": "Cs 98%"}, {"frequency_cm-1": 50, "symmetry": "Ag", "relative_intensity": null, "raman_active": true, "kinetic_energy": "Cs 86%"}, {"frequency_cm-1": 51, "symmetry": "Au", "relative_intensity": null, "raman_active": false, "kinetic_energy": "Cs 98%"}, {"frequency_cm-1": 53, "symmetry": "B3u (∥ a)", "relative_intensity": 0, "raman_active": false, "kinetic_energy": "Cs 87%"}, {"frequency_cm-1": 56, "symmetry": "Au", "relative_intensity": null, "raman_active": false, "kinetic_energy": "F 43%, V 42%", "motion": "shifts VO groups"}, {"frequency_cm-1": 56, "symmetry": "B1g", "relative_intensity": null, "raman_active": true, "kinetic_energy": "Cs 85%"}, {"frequency_cm-1": 66, "symmetry": "B3u (∥ a)", "relative_intensity": 7, "raman_active": false, "kinetic_energy": "Cs 42%, F 25%, V 21%"}, {"frequency_cm-1": 72, "symmetry": "B2u (∥ b)", "relative_intensity": 0, "raman_active": false, "kinetic_energy": "Cs 76%"}, {"frequency_cm-1": 76, "symmetry": "B1u (∥ c)", "relative_intensity": 6, "raman_active": false, "kinetic_energy": "Cs 48%, V 23%, F 22%"}, {"frequency_cm-1": 77, "symmetry": "B1g", "relative_intensity": null, "raman_active": true, "kinetic_energy": "Cs 79%"}, {"frequency_cm-1": 79, "symmetry": "Ag", "relative_intensity": null, "raman_active": true, "kinetic_energy": "Cs 42%, F 27%, V 17%"}, {"frequency_cm-1": 85, "symmetry": "B2u (∥ b)", "relative_intensity": 9, "raman_active": false, "kinetic_energy": "Cs 45%, F 28%, V 19%"}, {"frequency_cm-1": 87, "symmetry": "B3u (∥ a)", "relative_intensity": 0, "raman_active": false, "kinetic_energy": "F 43%, V 34%, Cs 17%"}, {"frequency_cm-1": 91, "symmetry": "B1g", "relative_intensity": null, "raman_active": true, "kinetic_energy": "Cs 33%, F 27%, V 22%"}, {"frequency_cm-1": 92, "symmetry": "B2g", "relative_intensity": null, "raman_active": true, "kinetic_energy": "V 45%, F 37%, O 17%", "motion": "shifts VO groups"}, {"frequency_cm-1": 93, "symmetry": "B3g", "relative_intensity": null, "raman_active": true, "kinetic_energy": "V 46%, F 38%, O 16%", "motion": "shifts VO groups"}, {"frequency_cm-1": 139, "symmetry": "B2u (∥ b)", "relative_intensity": 0, "raman_active": false, "kinetic_energy": "F 56%, O 42%"}, {"frequency_cm-1": 144, "symmetry": "Ag", "relative_intensity": null, "raman_active": true, "kinetic_energy": "F 55%, O 28%, V 17%"}, {"frequency_cm-1": 146, "symmetry": "B3u (∥ a)", "relative_intensity": 0, "raman_active": false, "kinetic_energy": "F 54%, O 44%"}, {"frequency_cm-1": 150, "symmetry": "B1g", "relative_intensity": null, "raman_active": true, "kinetic_energy": "F 49%, O 38%"}, {"frequency_cm-1": 172, "symmetry": "B3g", "relative_intensity": null, "raman_active": true, "kinetic_energy": "F 64%, O 33%"}, {"frequency_cm-1": 172, "symmetry": "B2g", "relative_intensity": null, "raman_active": true, "kinetic_energy": "F 65%, O 34%"}, {"frequency_cm-1": 175, "symmetry": "Ag", "relative_intensity": null, "raman_active": true, "kinetic_energy": "F 60%, V 31%"}, {"frequency_cm-1": 176, "symmetry": "B1g", "relative_intensity": null, "raman_active": true, "kinetic_energy": "F 63%, V 31%"}, {"frequency_cm-1": 185, "symmetry": "B1u (∥ c)", "relative_intensity": 0, "raman_active": false, "kinetic_energy": "F 79%, O 21%"}, {"frequency_cm-1": 189, "symmetry": "Au", "relative_intensity": null, "raman_active": false, "kinetic_energy": "F 77%, O 23%"}, {"frequency_cm-1": 199, "symmetry": "B3g", "relative_intensity": null, "raman_active": true, "kinetic_energy": "F 80%, O 17%"}, {"frequency_cm-1": 199, "symmetry": "B2g", "relative_intensity": null, "raman_active": true, "kinetic_energy": "F 80%, O 16%"}, {"frequency_cm-1": 213, "symmetry": "B3u (∥ a)", "relative_intensity": 1, "raman_active": false, "kinetic_energy": "F 89%"}, {"frequency_cm-1": 213, "symmetry": "Au", "relative_intensity": null, "raman_active": false, "kinetic_energy": "F 54%, O 46%"}, {"frequency_cm-1": 215, "symmetry": "B1u (∥ c)", "relative_intensity": 1, "raman_active": false, "kinetic_energy": "F 53%, O 47%"}, {"frequency_cm-1": 216, "symmetry": "B2u (∥ b)", "relative_intensity": 0, "raman_active": false, "kinetic_energy": "F 93%"}, {"frequency_cm-1": 227, "symmetry": "Ag", "relative_intensity": null, "raman_active": true, "kinetic_energy": "F 71%, O 27%"}, {"frequency_cm-1": 229, "symmetry": "B1g", "relative_intensity": null, "raman_active": true, "kinetic_energy": "F 75%, O 23%"}, {"frequency_cm-1": 239, "symmetry": "B3u (∥ a)", "relative_intensity": 4, "raman_active": false, "kinetic_energy": "F 96%"}, {"frequency_cm-1": 244, "symmetry": "B2u (∥ b)", "relative_intensity": 0, "raman_active": false, "kinetic_energy": "F 97%"}, {"frequency_cm-1": 256, "symmetry": "Ag", "relative_intensity": null, "raman_active": true, "kinetic_energy": "F 78%, V 18%"}, {"frequency_cm-1": 259, "symmetry": "B1g", "relative_intensity": null, "raman_active": true, "kinetic_energy": "F 78%, V 18%"}, {"frequency_cm-1": 274, "symmetry": "B2g", "relative_intensity": null, "raman_active": true, "kinetic_energy": "V 34%, F 33%, O 32%", "motion": "turns VO groups"}, {"frequency_cm-1": 275, "symmetry": "B3g", "relative_intensity": null, "raman_active": true, "kinetic_energy": "F 34%, V 34%, O 32%", "motion": "turns VO groups"}, {"frequency_cm-1": 285, "symmetry": "B1u (∥ c)", "relative_intensity": 61, "raman_active": false, "kinetic_energy": "V 43%, F 40%, O 17%"}, {"frequency_cm-1": 285, "symmetry": "Au", "relative_intensity": null, "raman_active": false, "kinetic_energy": "V 43%, F 40%, O 17%"}, {"frequency_cm-1": 299, "symmetry": "B3u (∥ a)", "relative_intensity": 18, "raman_active": false, "kinetic_energy": "F 60%, V 29%"}, {"frequency_cm-1": 310, "symmetry": "B3u (∥ a)", "relative_intensity": 0, "raman_active": false, "kinetic_energy": "F 61%, O 31%"}, {"frequency_cm-1": 311, "symmetry": "B2u (∥ b)", "relative_intensity": 4, "raman_active": false, "kinetic_energy": "F 51%, O 31%, V 18%"}, {"frequency_cm-1": 324, "symmetry": "B1g", "relative_intensity": null, "raman_active": true, "kinetic_energy": "F 54%, O 26%, V 20%"}, {"frequency_cm-1": 324, "symmetry": "B2u (∥ b)", "relative_intensity": 2, "raman_active": false, "kinetic_energy": "F 64%, V 26%"}, {"frequency_cm-1": 325, "symmetry": "Ag", "relative_intensity": null, "raman_active": true, "kinetic_energy": "F 51%, O 26%, V 23%"}, {"frequency_cm-1": 356, "symmetry": "Ag", "relative_intensity": null, "raman_active": true, "kinetic_energy": "F 89%"}, {"frequency_cm-1": 356, "symmetry": "B1g", "relative_intensity": null, "raman_active": true, "kinetic_energy": "F 89%"}, {"frequency_cm-1": 470, "symmetry": "B2g", "relative_intensity": null, "raman_active": true, "kinetic_energy": "F 83%, V 16%", "motion": "stretches V–F"}, {"frequency_cm-1": 470, "symmetry": "B3g", "relative_intensity": null, "raman_active": true, "kinetic_energy": "F 83%, V 16%", "motion": "stretches V–F"}, {"frequency_cm-1": 472, "symmetry": "B1u (∥ c)", "relative_intensity": 100, "raman_active": false, "kinetic_energy": "F 84%", "motion": "stretches V–F"}, {"frequency_cm-1": 472, "symmetry": "Au", "relative_intensity": null, "raman_active": false, "kinetic_energy": "F 84%", "motion": "stretches V–F"}, {"frequency_cm-1": 480, "symmetry": "Ag", "relative_intensity": null, "raman_active": true, "kinetic_energy": "F 86%", "motion": "stretches V–F"}, {"frequency_cm-1": 491, "symmetry": "B1g", "relative_intensity": null, "raman_active": true, "kinetic_energy": "F 85%", "motion": "stretches V–F"}, {"frequency_cm-1": 495, "symmetry": "B2u (∥ b)", "relative_intensity": 5, "raman_active": false, "kinetic_energy": "F 85%", "motion": "stretches V–F"}, {"frequency_cm-1": 495, "symmetry": "B3u (∥ a)", "relative_intensity": 42, "raman_active": false, "kinetic_energy": "F 85%", "motion": "stretches V–F"}, {"frequency_cm-1": 540, "symmetry": "B2u (∥ b)", "relative_intensity": 81, "raman_active": false, "kinetic_energy": "F 61%, V 38%", "motion": "stretches V–F"}, {"frequency_cm-1": 543, "symmetry": "Ag", "relative_intensity": null, "raman_active": true, "kinetic_energy": "F 64%, V 36%", "motion": "stretches V–F"}, {"frequency_cm-1": 566, "symmetry": "B1g", "relative_intensity": null, "raman_active": true, "kinetic_energy": "F 64%, V 36%", "motion": "stretches V–F"}, {"frequency_cm-1": 590, "symmetry": "B3u (∥ a)", "relative_intensity": 16, "raman_active": false, "kinetic_energy": "F 58%, V 40%", "motion": "stretches V–F"}, {"frequency_cm-1": 992, "symmetry": "B2u (∥ b)", "relative_intensity": 26, "raman_active": false, "kinetic_energy": "O 76%, V 23%", "motion": "stretches V–O"}, {"frequency_cm-1": 1004, "symmetry": "B3u (∥ a)", "relative_intensity": 94, "raman_active": false, "kinetic_energy": "O 75%, V 24%", "motion": "stretches V–O"}, {"frequency_cm-1": 1023, "symmetry": "Ag", "relative_intensity": null, "raman_active": true, "kinetic_energy": "O 75%, V 24%", "motion": "stretches V–O"}, {"frequency_cm-1": 1037, "symmetry": "B1g", "relative_intensity": null, "raman_active": true, "kinetic_energy": "O 75%, V 25%", "motion": "stretches V–O"}]}, "ground_state": {"method": "r²SCAN+U", "program": "dft", "energy_above_hull_meV_per_atom": 0, "magnetic_order": "antiferromagnetic"}, "notes_on_the_results": {"notes": ["The second strongest line, at 1004 cm⁻¹, is 94% as strong as the strongest, so a small error could make them change places.", "The Born charges, as means over directions and each element's atoms, are 1.39 for Cs, 3.52 for V, −1.33 for O and −1.19 for F. A line's dipole needn't follow from the mean Born charges, since their principal values run from −2.31 to −0.80 for O and from −2.52 to −0.52 for F."]}, "run_times": {"this_property": ["r²SCAN+U finite-difference Γ-point phonons with their ground state (48 atoms, 24 k-points, spin-polarised): 22 min on 16 vCPUs (AMD EPYC).", "r²SCAN+U single point with Berry-phase polarisation, 49 runs (48 atoms, 4×4×4 k-mesh, spin-polarised): 37 s to 3.4 min each on 16 vCPUs (AMD EPYC), summing to 1.9 h.", "HSE06 single point (48 atoms, 12 k-points, spin-polarised): 37 min on 16 vCPUs (AMD EPYC).", "HSE06 DFPT permittivity and Born charges with their ground state (48 atoms, 12 k-points, further k-points of its own for the field's response, spin-polarised): 20 min on 32 vCPUs (AMD EPYC).", "Together these used 56 vCPU-hours."]}}